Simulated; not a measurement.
{"material": "amorphous SiO₂/largely crystalline HfO₂ with an oxide layer of 50% V and 50% Y", "family": "dipole layers between amorphous silica and largely crystalline hafnia", "design": {"dopant": "V", "codopant": "Y", "share": 50}, "added_cations_1e14_per_cm2": {"V": 3.63, "Y": 3.63}, "method": "Learned potentials made this structure. NEP89 quenched the two films, and PET-MAD relaxed them, and then, with every mass set to 25 u, melted the middle of the stack at 5000 K, held it at 3200 K for 4.5 ps, cooled it to 1400 K in 9 ps and then to 100 K, and relaxed it. r²SCAN at 500 eV (PAW, Γ point, dipole correction) then relaxed it for up to 12 steps, towards 0.12 eV/Å. Atoms tagged 0 stayed where the potentials put them, and those tagged 2 moved as one body. The undoped stacks' and crystalline oxides' values were calculated beforehand in the DFT code, with the same PAW files. A threshold shift is the vacuum step of a blank, which is the same stack with a layer of HfO₂, less this stack's.", "check_against_measurements": "This method missed its check: for six elements, differences between mean shifts were 0.32 V off, where 0.25 was allowed and predicting no change gives 0.44. That supports a large change's direction, and not its size. The other quantities are unchecked. No measured shift was compared for V. Measured with Y alone, in other stacks: −0.14 V for 0.1 nm of its oxide, and −0.22 V for 0.7 nm (Zheng et al., IEEE Transactions on Electron Devices, 2022).", "limits": "There is no silicon channel, gate metal or fixed charge, and the layer was put at the interface by hand. The potentials have no explicit long-range electrostatics. PET-MAD's energies favour large dipoles more than r²SCAN's do, so it probably exaggerates differences between layers. The slab's free faces can set its gap. The melt's height is fixed by an assumed volume for each oxide, which the added thickness mostly repeats.", "note": "This is one small glass. Its step scatters from glass to glass by 0.6 to 1.2 V, depending on the layer, so only the mean of many is a prediction. A state's shares are as the DFT code divides it among the atoms, and another division would give other shares.", "zero_of_the_shifts": "The blank only adds HfO₂ to HfO₂, which should shift nothing, yet its vacuum step lies 0.26 ± 0.05 V from that of the stack with no layer, for an unknown cause. So the zero of these shifts is unsure by about that much, and those from the blank were mostly more negative than the measured ones. This layer's mean shift is negative from the blank and positive from the stack with no layer, so the calculation doesn't show which way it moves a threshold.", "threshold_shift_of_all_cells_V": {"mean": -0.261, "standard_error": 0.068, "cells": 127, "mean_from_the_stack_with_no_layer": 0.007}, "r2SCAN": {"vacuum_step_hafnia_less_silica_eV": -1.724, "slab_gap_eV": 1.97, "highest_filled_state_shares": {"Si": 0.01, "O": 0.94, "Hf": 0.03, "V": 0.0, "Y": 0.01}, "lowest_empty_state_shares": {"Si": 0.0, "O": 0.24, "Hf": 0.03, "V": 0.73, "Y": 0.0}, "threshold_shift_V": -0.108, "largest_force_left_eV_per_angstrom": 0.11, "dopants": {"V": {"effective_coordination_number": 4.08, "oxygen_bond_angstrom": 1.726, "share_of_its_oxygens_on_Si": 0.12, "share_of_its_oxygens_on_Hf": 0.65}, "Y": {"effective_coordination_number": 5.1, "oxygen_bond_angstrom": 2.249, "share_of_its_oxygens_on_Si": 0.37, "share_of_its_oxygens_on_Hf": 0.53}}, "Si_O_Si_bridges": 41, "oxygens_on_one_Si": 14, "O_O_bonds": 0}, "structure_from_the_learned_potentials": {"cell_angstrom": [10.5, 10.5, 30.0], "elements": "Si O O O O Si O Si O O O O O O O O Si O O O O Si Si O Si Si Si Si O O O O O O O O O Si O O O Si Si O O O Si O Si Si Si Si O O Si O O O O O O O Si Si O O Si Si O Si O O Hf O O O Hf O O Hf O Hf Hf Hf O O O Hf Hf Hf O O O O O O O O O O O Hf O Hf Hf O O O Hf Hf O Hf O Hf O O O O O Hf Hf O O O O O Hf O O O O Hf Hf O Hf O O O O O O O Hf Hf O V O V Y O O O Y O O O O O O V O O Y O Y O O V", "tags": "111110011001101000000000011101110111111111001001100110110110101100000001212111111121211212121212122122221121111111212222212221112212211122221222111111111111111111111111", "positions_angstrom": [[2.737, 0.281, 11.35], [7.594, 2.59, 13.692], [6.924, 6.975, 12.151], [2.361, 9.781, 12.54], [4.184, 10.443, 10.688], [8.188, 0.898, 7.008], [1.486, 5.811, 5.359], [3.903, 2.927, 12.343], [1.24, 9.621, 17.361], [5.612, 6.841, 7.355], [10.018, 4.666, 8.618], [7.077, 4.261, 11.805], [9.921, 4.894, 13.898], [2.063, 1.444, 7.979], [8.756, 9.605, 10.533], [3.98, 1.221, 6.03], [5.26, 0.381, 6.601], [0.76, 6.857, 7.674], [5.217, 0.581, 8.201], [10.128, 4.132, 6.112], [8.543, 2.496, 7.334], [6.962, 6.324, 8.154], [1.515, 7.2, 6.268], [6.756, 0.891, 6.196], [4.861, 9.972, 9.31], [2.502, 5.489, 11.267], [9.209, 0.68, 10.91], [7.023, 2.674, 12.149], [9.312, 0.175, 6.034], [3.548, 4.239, 11.473], [9.118, 5.732, 11.424], [1.801, 5.643, 9.812], [3.102, 7.544, 6.482], [8.101, 8.69, 14.128], [5.416, 2.354, 12.12], [2.83, 1.792, 11.916], [6.248, 9.363, 9.885], [0.222, 4.794, 15.37], [1.743, 0.001, 10.124], [10.143, 1.304, 9.657], [6.853, 5.711, 9.697], [5.443, 4.919, 16.955], [1.259, 4.335, 6.072], [4.125, 8.691, 8.616], [1.192, 5.127, 12.171], [7.865, 5.227, 7.288], [2.407, 1.551, 6.348], [5.883, 6.425, 16.707], [10.303, 5.864, 12.544], [0.943, 5.465, 8.495], [9.067, 4.085, 7.367], [7.74, 9.181, 9.325], [5.585, 8.016, 14.252], [0.387, 9.993, 7.898], [7.056, 7.46, 13.773], [7.446, 5.984, 14.446], [1.448, 0.438, 5.653], [7.896, 1.692, 11.166], [1.56, 3.876, 15.411], [7.754, 7.709, 8.587], [9.503, 4.136, 16.174], [8.077, 10.421, 8.353], [7.48, 5.724, 11.232], [3.13, 3.479, 15.413], [0.643, 8.482, 5.715], [5.111, 9.277, 6.276], [0.287, 9.986, 6.275], [4.492, 8.036, 7.16], [2.027, 2.975, 5.615], [0.948, 0.635, 8.899], [1.867, 4.512, 7.575], [0.046, 7.37, 12.959], [8.37, 9.681, 23.103], [3.102, 0.876, 19.115], [4.49, 9.674, 24.589], [5.85, 2.709, 20.266], [9.735, 1.021, 20.428], [8.725, 7.703, 19.065], [5.906, 6.1, 20.779], [4.875, 8.036, 20.576], [0.159, 1.403, 18.249], [7.537, 9.476, 18.957], [0.536, 0.92, 24.2], [2.298, 9.535, 19.109], [7.255, 0.932, 22.82], [8.349, 4.316, 19.004], [6.228, 7.771, 18.938], [5.787, 0.927, 24.213], [7.375, 6.087, 19.399], [3.128, 6.166, 23.109], [3.392, 9.568, 20.994], [1.681, 9.668, 24.627], [0.69, 6.029, 21.073], [4.49, 6.169, 24.59], [3.119, 4.685, 19.146], [1.682, 6.165, 24.627], [10.021, 0.518, 12.268], [6.935, 6.181, 24.641], [1.685, 2.666, 24.626], [2.963, 6.258, 14.298], [4.54, 4.425, 22.625], [0.538, 7.918, 24.204], [4.536, 0.922, 22.628], [0.537, 4.418, 24.203], [4.662, 4.399, 20.466], [5.737, 4.688, 18.577], [4.493, 2.677, 24.582], [9.042, 9.769, 17.494], [7.954, 4.153, 14.913], [10.088, 7.969, 20.531], [4.015, 4.491, 16.339], [4.673, 1.088, 20.453], [3.391, 2.734, 20.957], [9.827, 4.272, 20.524], [9.783, 0.932, 22.616], [1.306, 7.516, 19.211], [9.787, 7.926, 22.62], [4.54, 7.917, 22.631], [9.74, 9.681, 24.574], [5.786, 4.428, 24.215], [8.373, 6.181, 23.108], [3.308, 6.297, 20.94], [7.258, 7.929, 22.823], [6.936, 2.679, 24.635], [6.932, 9.679, 24.632], [8.685, 9.572, 20.898], [7.238, 2.623, 18.246], [5.888, 9.886, 20.269], [2.009, 0.918, 22.812], [9.741, 6.176, 24.582], [8.648, 2.684, 21.06], [8.371, 2.682, 23.104], [3.126, 9.668, 23.11], [0.597, 9.785, 20.242], [5.024, 8.149, 17.186], [3.883, 9.914, 16.862], [9.784, 4.429, 22.619], [2.013, 7.916, 22.819], [7.258, 4.434, 22.824], [2.009, 4.417, 22.814], [0.566, 2.598, 20.511], [9.743, 2.677, 24.576], [5.789, 7.925, 24.218], [3.126, 2.669, 23.105], [3.832, 8.219, 18.89], [4.52, 0.965, 16.642], [3.288, 6.836, 11.549], [1.818, 5.953, 19.762], [0.182, 9.413, 13.482], [8.043, 0.989, 19.242], [3.242, 7.217, 16.734], [5.494, 0.928, 15.33], [1.955, 2.776, 18.88], [0.614, 6.264, 15.916], [5.422, 1.57, 18.023], [6.546, 9.526, 17.122], [3.733, 3.234, 13.956], [8.004, 1.806, 16.689], [10.137, 0.266, 15.353], [10.417, 0.13, 17.049], [2.0, 8.611, 14.768], [8.661, 6.1, 20.974], [3.685, 8.085, 13.135], [6.575, 3.898, 16.391], [7.687, 0.041, 15.47], [0.702, 4.762, 18.989], [3.141, 2.115, 16.367], [2.14, 7.081, 15.467]]}, "structure_after_r2SCAN": {"cell_angstrom": [10.5, 10.5, 30.0], "elements": "Si O O O O Si O Si O O O O O O O O Si O O O O Si Si O Si Si Si Si O O O O O O O O O Si O O O Si Si O O O Si O Si Si Si Si O O Si O O O O O O O Si Si O O Si Si O Si O O Hf O O O Hf O O Hf O Hf Hf Hf O O O Hf Hf Hf O O O O O O O O O O O Hf O Hf Hf O O O Hf Hf O Hf O Hf O O O O O Hf Hf O O O O O Hf O O O O Hf Hf O Hf O O O O O O O Hf Hf O V O V Y O O O Y O O O O O O V O O Y O Y O O V", "tags": "111110011001101000000000011101110111111111001001100110110110101100000001212111111121211212121212122122221121111111212222212221112212211122221222111111111111111111111111", "positions_angstrom": [[2.712, 0.284, 11.277], [7.471, 2.246, 13.516], [6.791, 6.849, 12.144], [2.368, 9.873, 12.546], [4.171, 10.393, 10.692], [8.188, 0.898, 7.008], [1.486, 5.811, 5.359], [3.885, 2.932, 12.076], [1.138, 9.374, 16.975], [5.612, 6.841, 7.355], [10.018, 4.666, 8.618], [7.183, 4.197, 11.956], [9.844, 4.725, 13.594], [2.063, 1.444, 7.979], [8.793, 9.587, 10.505], [3.98, 1.221, 6.03], [5.26, 0.381, 6.601], [0.76, 6.857, 7.674], [5.217, 0.581, 8.201], [10.128, 4.132, 6.112], [8.543, 2.496, 7.334], [6.962, 6.324, 8.154], [1.515, 7.2, 6.268], [6.756, 0.891, 6.196], [4.861, 9.972, 9.31], [2.529, 5.559, 11.19], [9.215, 0.683, 10.828], [6.982, 2.55, 11.985], [9.312, 0.175, 6.034], [3.594, 4.324, 11.326], [9.07, 5.738, 11.252], [1.842, 5.736, 9.749], [3.102, 7.544, 6.482], [7.953, 8.609, 13.935], [5.384, 2.365, 11.765], [2.77, 1.864, 11.595], [6.259, 9.375, 9.891], [0.139, 4.522, 15.056], [1.706, -0.1, 10.094], [10.163, 1.337, 9.621], [6.812, 5.652, 9.686], [5.343, 4.533, 16.639], [1.259, 4.335, 6.072], [4.125, 8.691, 8.616], [1.196, 5.128, 12.027], [7.865, 5.227, 7.288], [2.407, 1.551, 6.348], [5.894, 6.035, 16.711], [10.268, 5.806, 12.365], [0.943, 5.465, 8.495], [9.067, 4.085, 7.367], [7.746, 9.179, 9.317], [5.508, 7.77, 14.418], [0.387, 9.993, 7.898], [6.989, 7.318, 13.754], [7.462, 5.899, 14.414], [1.448, 0.438, 5.653], [7.875, 1.671, 10.953], [1.467, 3.594, 15.014], [7.754, 7.709, 8.587], [9.403, 3.834, 15.807], [8.077, 10.421, 8.353], [7.438, 5.661, 11.207], [3.036, 3.225, 15.114], [0.643, 8.482, 5.715], [5.111, 9.277, 6.276], [0.287, 9.986, 6.275], [4.492, 8.036, 7.16], [2.027, 2.975, 5.615], [0.948, 0.635, 8.899], [1.867, 4.512, 7.575], [-0.034, 7.295, 12.844], [8.165, 9.331, 22.708], [2.962, 0.508, 18.697], [4.285, 9.324, 24.194], [5.674, 2.325, 20.008], [9.592, 0.686, 20.069], [8.596, 7.351, 18.645], [5.677, 5.752, 20.27], [4.716, 7.736, 20.164], [0.005, 1.097, 17.999], [7.412, 9.164, 18.598], [0.331, 0.569, 23.805], [2.136, 9.183, 18.742], [7.05, 0.582, 22.425], [8.197, 4.018, 18.588], [6.117, 7.554, 18.608], [5.582, 0.577, 23.818], [7.184, 5.786, 18.915], [2.922, 5.815, 22.714], [3.206, 9.233, 20.614], [1.476, 9.317, 24.232], [0.482, 5.709, 20.691], [4.285, 5.818, 24.196], [2.966, 4.351, 18.771], [1.477, 5.814, 24.232], [9.992, 0.564, 12.205], [6.73, 5.83, 24.246], [1.48, 2.315, 24.232], [2.91, 6.121, 13.975], [4.335, 4.074, 22.23], [0.333, 7.567, 23.809], [4.331, 0.572, 22.233], [0.332, 4.067, 23.808], [4.495, 4.021, 20.084], [5.586, 4.086, 18.21], [4.288, 2.326, 24.187], [8.969, 9.457, 17.203], [7.872, 3.978, 14.557], [9.905, 7.611, 20.136], [3.876, 4.273, 16.032], [4.495, 0.709, 20.082], [3.181, 2.375, 20.558], [9.629, 3.956, 20.13], [9.578, 0.581, 22.221], [1.165, 7.158, 18.803], [9.582, 7.576, 22.225], [4.335, 7.566, 22.236], [9.535, 9.33, 24.179], [5.582, 4.077, 23.82], [8.168, 5.83, 22.714], [3.083, 5.958, 20.56], [7.053, 7.578, 22.428], [6.731, 2.328, 24.24], [6.728, 9.328, 24.237], [8.52, 9.204, 20.523], [7.085, 2.291, 18.028], [5.734, 9.577, 19.959], [1.804, 0.567, 22.417], [9.536, 5.825, 24.187], [8.448, 2.37, 20.652], [8.166, 2.331, 22.709], [2.921, 9.318, 22.715], [0.429, 9.416, 19.878], [5.022, 7.875, 16.708], [3.819, 9.596, 16.342], [9.58, 4.079, 22.224], [1.808, 7.565, 22.424], [7.052, 4.084, 22.43], [1.804, 4.066, 22.419], [0.382, 2.281, 20.221], [9.538, 2.327, 24.181], [5.584, 7.574, 23.823], [2.92, 2.318, 22.71], [3.729, 7.976, 18.47], [4.414, 0.667, 16.265], [3.285, 6.932, 11.456], [1.649, 5.607, 19.398], [0.179, 9.356, 13.288], [7.874, 0.648, 18.952], [3.207, 6.922, 16.385], [5.371, 0.727, 14.93], [1.807, 2.421, 18.617], [0.565, 5.958, 15.65], [5.288, 1.223, 17.681], [6.46, 9.315, 16.766], [3.743, 3.085, 13.69], [7.937, 1.558, 16.488], [10.003, 0.122, 15.076], [10.284, -0.13, 16.754], [1.916, 8.42, 14.554], [8.425, 5.767, 20.564], [3.674, 8.108, 13.074], [6.433, 3.602, 15.908], [7.562, 0.015, 15.082], [0.546, 4.398, 18.635], [3.043, 1.841, 16.014], [2.05, 6.847, 15.179]]}, "run_times": ["melt and quench of 2 cells with the learned potential PET-MAD, 64 runs (168 atoms): 2,280 to 5,525 s each on 4 vCPUs (AMD EPYC, Intel Xeon).", "r²SCAN relaxation, 128 runs (168 atoms): 89 to 735 s each on 16 vCPUs (AMD EPYC, Intel Xeon).", "HSE06 single point, 4 runs (168 atoms): 454 to 712 s each on 16 vCPUs (AMD EPYC)."]}